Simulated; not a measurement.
{"formula": "KAl2(PO4)2(OH)·4H2O", "space_group": "Pba2", "property": "relaxed structure and formation energy", "method": {"name": "r²SCAN+rVV10", "program": "dft", "known_error": "On layered crystals in our tests, it missed measured formation enthalpies by 0.08 eV per atom and volumes by 1.9% on average. Its competing phases and elements may have used any of our builds. Put on one zero, their energies agreed within 0.13 meV per atom in nine of ten, but about one magnetic run in fifty ended in another state."}, "notes": ["A learned potential took the relaxation's first steps, and DFT finished it. No distortion of lower symmetry was looked for, except any that an order of spins or orbitals brings, so the crystal may be unstable against one.", "The hull is built from a list of measured and predicted phases of these elements, in the same method. Most of those were relaxed by a learned potential and then loosely by DFT, which in a few left the potential's cell as it was.", "The formation energy leaves out zero-point energy, which matters with so much hydrogen.", "A label such as H1 counts that element's sites, in the structure's order.", "The formation energy is relative to bcc K, fcc Al, H₂ molecules, black P (measured enthalpies usually start from red P or else from white P, which lies higher) and O₂ molecules.", "Our list of phases has no other structure of this formula, so none was compared.", "The gap in r²SCAN+rVV10 is typically 20 to 30% too narrow, by our tests."], "values": {"formation_energy_eV_per_atom": -1.996, "energy_above_hull_meV_per_atom": 0, "cohesive_energy_eV_per_atom": 4.72, "band_gap_eV": 5.62, "gap_is_direct": true, "least_direct_gap_eV": 5.62, "density_g_per_cm3": 2.51, "volume_Å3_per_atom": 9.13, "magnetic_order": "none", "dimensions_of_bonding": 2, "is_polar": true, "nearest_neighbours_Å": {"H–O": 0.96, "P–O": 1.53, "Al–O": 1.82, "K–O": 2.76}, "neighbours": {"K": "10 O (8 at 2.76 to 2.90 and 2 at 3.38 Å) [2 more O at 3.93 Å]", "Al": "6 O at 1.82 to 2.02 Å [AlO₆ octahedron, uneven bonds, angles 84 to 97°]", "H1": "1 O at 0.96 Å, facing 2 O at 2.93 Å (O–H···O 145°, beyond van der Waals contact)", "H2, H4 and H5": "1 O at 0.98 to 0.99 Å, facing 1 O at 1.75 to 1.84 Å (O–H···O 155 to 177°)", "H3": "1 O at 0.99 Å, facing 1 O at 1.68 Å (O–H···O 159°)", "P": "4 O (1 at 1.53 and 3 at 1.54 Å)", "O1": "1 H at 0.96 Å and 2 Al at 1.87 Å (Al–O–Al 130°)", "O2": "1 P at 1.54 Å, 1 Al at 1.84 Å (P–O–Al 132°) and 1 K at 3.38 Å", "O3 and O7": "2 H at 0.98 to 0.99 Å (108 to 110° apart), 1 Al at 2.00 to 2.02 Å and 1 K at 2.82 to 2.90 Å", "O4": "1 P at 1.54 Å", "O5 and O6": "1 P at 1.53 to 1.54 Å, 1 Al at 1.82 to 1.86 Å (P–O–Al 131 to 145°) and 1 K at 2.76 to 2.80 Å"}, "shortest_distances_of_other_pairs_Å": {"Al–Al": 3.39, "K–Al": 3.48, "K–P": 3.63}, "lowest_mixture_of_other_formulas": [{"formula": "KAl2(PO4)2(OH)·2H2O", "space_group": "P2_12_12_1", "share_of_atoms": 0.778, "formation_energy_eV_per_atom": -2.251}, {"formula": "H2O", "space_group": "R-3", "share_of_atoms": 0.222, "formation_energy_eV_per_atom": -1.067, "structure_is_from": "the Materials Project"}], "energy_above_that_mixture_meV_per_atom": -8}, "measured": ["Measured: density 2.45 g/cm³ (minyulite)."], "structure": {"cell": {"a": 9.239, "b": 9.784, "c": 5.455}, "sites": [["K", "2a", 0, 0, -0.0121], ["Al", "4c", 0.143, 0.3916, 0.0412], ["H", "2b", 0, 0.5, 0.3631], ["H", "4c", 0.0153, 0.7354, 0.3512], ["H", "4c", 0.1501, 0.2217, 0.3891], ["H", "4c", 0.2091, 0.8759, 0.4342], ["H", "4c", 0.2381, 0.5325, 0.4114], ["P", "4c", 0.1466, 0.6744, 0.7867], ["O", "2b", 0, 0.5, 0.1868], ["O", "4c", 0.0195, 0.3294, 0.8025], ["O", "4c", 0.0753, 0.2425, 0.2644], ["O", "4c", 0.1854, 0.7045, 0.5169], ["O", "4c", 0.2141, 0.5361, 0.8564], ["O", "4c", 0.202, 0.7867, 0.9573], ["O", "4c", 0.2288, 0.9519, 0.3199]], "relaxed_in": "r²SCAN+rVV10", "before_relaxation": {"source": "a calculated one from the Materials Project", "space_group": "Pba2", "cell": {"a": 9.476, "b": 9.897, "c": 5.598}, "sites": [["K", "2a", 0, 0, 0], ["Al", "4c", 0.1378, 0.3885, 0.0412], ["H", "2b", 0, 0.5, 0.3584], ["H", "4c", 0.0094, 0.7319, 0.3738], ["H", "4c", 0.1531, 0.2203, 0.3939], ["H", "4c", 0.2075, 0.8687, 0.421], ["H", "4c", 0.2373, 0.5243, 0.4115], ["P", "4c", 0.1504, 0.6723, 0.7912], ["O", "2b", 0, 0.5, 0.1848], ["O", "4c", 0.0125, 0.3224, 0.8162], ["O", "4c", 0.0754, 0.2432, 0.2787], ["O", "4c", 0.1855, 0.7004, 0.5233], ["O", "4c", 0.2092, 0.5309, 0.8561], ["O", "4c", 0.2139, 0.7808, 0.9561], ["O", "4c", 0.2301, 0.9467, 0.3141]]}}, "notes_on_the_results": {"notes": ["Through its 6 O, Al shares corners with 1 Al (Al–O–Al 130°) and 3 P. Through its 4 O, P shares corners with 3 Al. That count leaves out K.", "The strongest bonds, judged by their lengths, form layers, and the shortest contact between those is H–O at 1.68 Å. Between atoms other than H it is O–O at 2.63 Å.", "The relaxed crystal is itself among the listed phases, one from the Materials Project, and the Materials Project or the COD lists a sample in its space group.", "No moments survive from a start with parallel spins.", "The band gap is direct, at Γ."]}, "run_times": {"relaxation_and_ground_state": ["The learned potential PET-MAD, first guess at the structure, which DFT may not use (54 atoms): 24 s on 4 vCPUs (AMD EPYC).", "r²SCAN+rVV10 single point (54 atoms, 24 k-points, spin-polarised): 18 s on 16 vCPUs (AMD EPYC).", "r²SCAN+rVV10 relaxation, 2 runs (54 atoms): 25 s (24 k-points, 7 steps) and 28 s (90 k-points, 2 steps) on 16 vCPUs (AMD EPYC).", "r²SCAN+rVV10 single point with band energies, 2 runs (54 atoms, 24 k-points): 16 s (bands at 4 k-points) and 36 s (bands at 58 k-points) on 16 vCPUs (AMD EPYC).", "Together these used 34 vCPU-minutes."]}}